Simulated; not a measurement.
{"formula": "LaY2Ga", "space_group": "P4/mmm", "property": "orbital make-up of the electronic states", "method": {"name": "r²SCAN, with Löwdin's projections of the states", "program": "our DFT code", "known_error": "In our tests on 61 crystals, our DFT code and VASP agreed within 0.05 eV on a centre and 1 point on a share nine times in ten, but another choice of orbitals often changes a share by 10 to 60% of itself, and typically moves a centre by 0.1 eV, or by 0.3 for an early metal's d and 0.7 for a metal's p."}, "notes": ["Our DFT code projects the states on free atoms' orbitals, made orthogonal by Löwdin's method, and our own script averages over energy, so counts and shares are approximate.", "A shell's centre is the mean energy of the middle 80% of its filled states, over all its element's atoms, and its marks are the means around their 10% and 90% points. Its count includes its share of the bonds, so a formally empty shell has one too.", "Energies are from the Fermi level, and states are counted down to −12 eV, or −17 for La 5d, Y 4d, Ga 4s and Ga 4p. A shell may have gaps between its marks, so its centre is a mean and needn't be a level. Weight in a distant band can pull a mark far out, and the centre too.", "Densities of states are of both spins, and are converged to about 5%, except beside narrow peaks and in dips. Those at the Fermi level are averaged over about 0.1 eV, so beside a steep edge they take in its tail.", "The rest of the states lies in shells that aren't named, such as most elements' outer s, or in no orbital, as between the atoms. Most metals' empty p shells aren't projected on, so their neighbours' counts and shares take in part of that weight.", "The d shells of La and Y are wide enough to take in part of the neighbours' states, so their weight in the filled states and at the Fermi level can be too high.", "The f shell of La is empty in the free atom, so its count is mixed in from other states, and its weight in the filled states and at the Fermi level depends much on the projection.", "The remaining notes are on the crystal's structure and ground state.", "r²SCAN can give a metal moments that are too large, or that the real one lacks, and can choose the wrong order."], "values": {"filled_shells": {"La 5d": {"electrons_per_atom": 2.5, "centre_eV": -0.99, "lower_mark_eV": -2.1, "upper_mark_eV": -0.3}, "La 4f": {"electrons_per_atom": 0.1, "centre_eV": -0.65, "lower_mark_eV": -1.4, "upper_mark_eV": -0.2}, "Y 4d": {"electrons_per_atom": 2.0, "centre_eV": -1.44, "lower_mark_eV": -4.7, "upper_mark_eV": -0.4}, "Ga 4s": {"electrons_per_atom": 1.2, "centre_eV": -6.33, "lower_mark_eV": -7.4, "upper_mark_eV": -3.9}, "Ga 4p": {"electrons_per_atom": 2.3, "centre_eV": -1.85, "lower_mark_eV": -3.9, "upper_mark_eV": -0.5}}, "states_at_the_fermi_level_per_eV_per_atom": 0.55, "mean_states_per_eV_per_atom_in_ranges_from_the_fermi_level": {"−1.5 to 0 eV": 0.97, "−0.3 to 0 eV": 0.57, "0 to 0.3 eV": 0.58, "0 to 1.5 eV": 1.07}, "shares_at_the_fermi_level_percent": {"Y 4d": 47, "La 5d": 24, "Ga 4p": 14, "La 4f": 3, "Ga 4s": 1, "the rest": 10}, "states_at_the_fermi_level_per_eV_per_atom_of_its_element": {"La 5d": 0.54, "La 4f": 0.077, "Y 4d": 0.52, "Ga 4s": 0.028, "Ga 4p": 0.3}}, "structure": {"cell": {"a": 3.682, "c": 8.541}, "sites": [["La", "1a", 0, 0, 0], ["Y", "2h", 0.5, 0.5, 0.2999], ["Ga", "1b", 0, 0, 0.5]], "relaxed_in": "r²SCAN", "starting_structure": "a calculated one from the Alexandria database"}, "ground_state": {"method": "r²SCAN", "program": "our DFT code", "energy_above_hull_meV_per_atom": 73, "magnetic_order": "antiferromagnetic"}, "notes_on_the_results": {"notes": ["Within 1.5 eV of the Fermi level the density of states, per eV and atom and averaged over about 0.1 eV, is highest (1.76) at +1.05 eV. Within 1.5 eV of the Fermi level it is lowest (0.55) at the Fermi level."]}, "run_times": {"this_property": ["Our DFT code, r²SCAN single point with density of states (8 atoms, 300 k-points, 1,296-point k-mesh for the density of states, spin-polarised): 61 s on 16 vCPUs (AMD EPYC)."]}}